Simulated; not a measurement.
{"formula": "BiMg2O2(PO4)", "space_group": "Pnma", "property": "point defect", "of": {"defect": "Cl on O's site", "site": ["O", "8d", 0.0045, 0.5019, 0.8281]}, "method": {"name": "r²SCAN supercell at one k-point, searched from several starting structures in PBEsol, corrected for its size, and set against HSE06's band edges", "program": "VASP 6.6.1, with our DFT code for the band edges and the permittivity, and pydefect 0.10.1 for the correction"}, "notes": ["The remaining notes are on the crystal's structure and ground state.", "With spin–orbit coupling a gap in r²SCAN is usually too narrow, so it needn't be nearer the real one than the gap without."], "caution": "Some of these results are doubtful; see the notes after them.", "values": {"host_band_gap_eV": 5.08, "stable_charges": [1, 0, -1], "transition_levels": [{"charges": "+1/0", "above_valence_band_eV": 4.11, "below_conduction_band_eV": 0.98}, {"charges": "0/-1", "above_valence_band_eV": 4.62, "below_conduction_band_eV": 0.46}], "formation_energy_with_fermi_level_at_valence_band_top_eV": {"+1": -0.11, "0": 3.99, "-1": 8.61}, "formation_energy_with_fermi_level_in_mid_gap_eV": 2.43, "growth_for_these_energies": {"favours_the_defect": "most", "chemical_potentials_from_elements_at_0_K_eV": {"Cl": -1.96, "O": -2.29}, "in_equilibrium_with": ["elemental Bi", "solid MgO from the Materials Project", "solid BiOCl from the Materials Project", "solid Mg₃(PO₄)₂ from the Materials Project"]}, "unpaired_electrons": {"+1": 0, "0": 1, "-1": 0}, "capture_of_a_carrier": {"charge_before": 0, "captures": "hole", "zero_phonon_line_eV": 4.1, "relaxation_energy_eV": 1.16, "mean_phonon_energy_meV": 42, "huang_rhys_factor": 27.8, "classical_barrier_to_nonradiative_capture_eV": 1.87, "emission_peak_if_radiative_eV": 2.95, "emission_width_at_300_K_eV": 0.63}}, "structure": {"cell": {"a": 11.901, "b": 5.286, "c": 7.808}, "sites": [["Bi", "4c", 0.0971, 0.25, 0.0088], ["Mg", "4c", 0.4011, 0.25, 0.1906], ["Mg", "4c", 0.4058, 0.25, 0.7984], ["P", "4c", 0.1983, 0.25, 0.4823], ["O", "4c", 0.2551, 0.25, 0.3068], ["O", "4c", 0.284, 0.25, 0.6274], ["O", "8d", 0.0045, 0.5019, 0.8281], ["O", "8d", 0.1245, 0.0077, 0.4946]], "relaxed_in": "r²SCAN", "starting_structure": "a calculated one from the Materials Project"}, "ground_state": {"method": "r²SCAN", "program": "our DFT code", "energy_above_hull_meV_per_atom": 0, "magnetic_order": "none"}, "notes_on_the_results": {"notes": ["Charges from +1 to −1 were calculated, in a supercell of 80 atoms whose images lie 9.4 Å apart. There, at one mean-value k-point, away from Γ, VASP relaxed 13 defect structures with PBEsol, and then, with r²SCAN, the best at each charge that the defect held. A relaxation stops, often at its first step in the second functional, once it is predicted to gain under 4 meV more in the first or 8 meV in the second, and that gain is counted. One that runs out of steps may have up to 50 meV left. The size correction (after Kumagai and Oba) uses a static permittivity of 7.6 to 16.2 by axis. Of three sites it is on the one that is lowest at a charge of +1, by 0.40 and 0.83 eV in PBEsol. Its other charges were started only there, and on another site its levels may differ. Of the four sites that O has, only three were calculated.", "Aligned by the mean electrostatic potential, HSE06's valence-band top lies 0.57 eV below r²SCAN's, and its conduction-band bottom 0.22 eV above r²SCAN's, whose gap is 4.29 eV with the supercell's settings. These values leave out spin–orbit coupling, which narrows the ground state's gap by 0.45 eV. Unless it is said below, a deep level stays put while those edges move, so its depth changes by that edge's shift.", "At a charge of +1, it has 2 Mg at 2.31 to 2.38 Å, 2 Bi at 2.69 Å and 4 O at 2.69 to 2.80 Å, where O had 2 Mg at 2.03 Å, 2 Bi at 2.19 to 2.23 Å and 4 O at 2.62 to 2.97 Å, and lies 0.4 Å off the site. At a charge of 0, with one unpaired electron and 70% of the atoms' spin on one Bi, it has 2 Mg at 2.30 to 2.37 Å, 1 Bi at 2.63 Å and 2 O at 2.65 to 2.74 Å, where O had 2 Mg at 2.03 Å, 2 Bi at 2.19 to 2.23 Å and 1 O at 2.66 Å (of which 1 Bi is now 2.95 Å away), and lies 0.5 Å off the site. At a charge of −1, it has 2 Mg at 2.29 to 2.37 Å, 1 Bi at 2.58 Å and 2 O at 2.69 to 2.75 Å, where O had 2 Mg at 2.03 Å, 2 Bi at 2.19 to 2.23 Å and 1 O at 2.66 Å (of which 1 Bi is now 3.14 Å away), and lies 0.6 Å off the site.", "At a charge of 0 the defect can capture a hole from the valence-band top, which frees 4.10 eV. The atoms then move, by 4.4 amu^½ Å in mass-weighted distance, and give 1.16 eV to phonons, so the emission peaks at 2.95 eV. Of that relaxation, 0.36 eV is the correction for the cell's size, mostly for the ions' polarisation beyond it. The motion and its forces are only those within the cell. By the forces that set off that motion, the phonons' mean energy is 42 meV, and so the Huang–Rhys factor is 28. That makes the band 0.52 eV wide at half its height in the cold, and 0.63 eV at 300 K. The two states' parabolas cross 1.9 eV up, which is the classical barrier to capture without light. Any error in HSE06's gap passes into these energies. Stiff modes rule the phonons' mean energy, so the Huang–Rhys factor is a lower bound. The hole is taken from its band's edge, though by this method it first traps itself in this crystal, by 0.78 eV, which would lower the zero-phonon line by as much. In our tests in GaN, this method's emission peaks were 0.15 to 0.9 eV too low.", "Cl₂ and O₂ are taken as no richer than at 1000 K and 1 bar, and all else is at 0 K. With the Fermi level less than 0.11 eV above the valence-band top its energy is below zero, so it would form until it had pushed the Fermi level back. The supercell's shape and volume were held, and the strain around this Cl reaches its images, so the formation energies may be too high or too low.", "By this method, the last electron at a charge of −1 is bound hardly more deeply, if at all, than one that traps itself in the perfect crystal, which gains 0.45 eV with its self-interaction avoided. So it may belong or pass to the host, and that charge may not be stable. Only the nearest neighbours are listed, so longer bonds may be left out. In such a compound of Bi, HSE06's gap may be too wide as well as too narrow, and the levels' depths err with it. The edges' error also passes into the formation energies of charged states, and of those with a shallow or localised carrier.", "The remaining notes are on the crystal's structure and ground state.", "The ground state's band edges weren't searched for again with spin–orbit coupling, so its gap with that may be too wide.", "Without spin–orbit coupling, a wide gap in r²SCAN of an oxide of Bi is typically within about 10% of the measured edge of absorption."], "on_the_method": {"known_error": "Twenty donors' levels were 0.15 eV from measured ones on average, but the seven deeper than 0.1 eV were 0.4 off and the worst 1.4; formation energies were 0.5 eV off for Schottky and Frenkel pairs, nearly all in halides, and a like calculation of neutral oxygen vacancies was 0.8 eV off."}}, "run_times": {"this_property": ["Our DFT code, r²SCAN single point (40 atoms, 24 k-points): 18 s on 4 vCPUs (AMD EPYC).", "Our DFT code, HSE06 single point with band energies (40 atoms, 18 k-points, bands at 3 k-points): 3.0 min on 16 vCPUs (AMD EPYC).", "Our DFT code, r²SCAN single point with band energies (40 atoms, 54 k-points, bands at 4 k-points): 22 s on 16 vCPUs (Intel Xeon).", "Our DFT code, r²SCAN DFPT Γ-point phonons, permittivity and Born charges with their ground state (40 atoms, 24 k-points, further k-points of its own for the field's response): 3.3 min on 16 vCPUs (AMD EPYC).", "pydefect, finite-size charge corrections, 14 runs: 2 to 3 s each on 4 vCPUs, summing to 35 s.", "Its runs, timed or not, include those on the perfect crystal, and any on an element, but not those behind its hull of competing phases."]}}